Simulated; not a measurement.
{"material": "amorphous La₀.₉Ti₀.₁O₁.₅₅ on SiGe", "family": "amorphous insulators on silicon, germanium and other cubic channels", "design": {"channel": "SiGe", "host": "La", "guest": "Ti", "share": 0.1, "nitrogen": 0}, "what": "one cell of amorphous La₀.₉Ti₀.₁O₁.₅₅", "formula": "La32Ti4O56", "method": "Quenched from the melt with the learned potential PET-MAD, which also gave the vibrations, and relaxed with its cell in r²SCAN (our DFT code). The gap with vibrations is from one snapshot, so its difference from the gap at rest is noisy. A gap is at Γ. It passes over one filled level for every 20 anions, and up to as many empty ones that are spread over fewer than ten atoms. The optical permittivity is from r²SCAN in VASP.", "check_against_measurements": {"summary": "This method failed its check, against internal photoemission from one group on 12 channels and photoemission from seven groups on silicon. Between channels, a change in the insulator's conduction edge over the channel's valence edge was 0.68 eV off (root mean square), where 0.5 was allowed and predicting no change gives 0.70. A change of insulator was 0.69 eV off for electrons, against 0.64, and 0.87 for holes, against 0.92. Without silica, both were about twice as far off as predicting no change. Against internal photoemission, the conduction edges of insulators other than silica lay 0.5 eV too low on silicon, on average, and 0.5 eV too high on germanium. Barriers for holes were 0.7 eV too high on average, and Al₂O₃'s and HfO₂'s on silicon 0.9 to 2.3 eV too high. Nine of the alloy channels weren't compared, SiGe among them. The channel's gap, which the barrier for electrons subtracts, is unchecked, as are the density, the permittivity and the bonds.", "properties": {}}, "caveats": ["By our own rule, a cell is partly crystallised if its cations' strongest Bragg peak is over half a perfect crystal's. Glassy ones have 0.15 to 0.4 of it, and some lie between.", "The hybrid's gaps of these glasses can miss those of real films by about 2 eV either way. Silica's is 9.9 eV against a measured 8.9 (Afanas'ev and Stesmans, 2000)."], "quench_ps": 14.4, "partly_crystallised": true, "density_g_cm3": 6.166, "optical_permittivity_zz": 4.434, "gap_ev": {"r2scan": 3.808, "hse06": 4.731, "dielectric_dependent_pbe0": 5.264, "dielectric_dependent_pbe0_with_vibrations": 5.226}, "cations": {"La": {"anions_around": 6.656, "median_bond_angstrom": 2.459}, "Ti": {"anions_around": 5.5, "median_bond_angstrom": 1.941}}, "largest_force_left_ev_angstrom": 0.014, "structure_from_learned_potential": {"lattice_angstrom": [[11.387, 0.0, 0.0], [0.0, 11.387, 0.0], [0.0, 0.0, 11.387]], "sites_fractional": [["La", 0.0641, 0.9685, 0.053], ["La", 0.6484, 0.3128, 0.0641], ["O", 0.0194, 0.5462, 0.161], ["O", 0.648, 0.1347, 0.193], ["La", 0.1155, 0.4935, 0.3599], ["O", 0.6481, 0.6012, 0.4803], ["La", 0.3868, 0.4268, 0.1956], ["O", 0.9779, 0.8975, 0.6631], ["La", 0.0144, 0.7767, 0.4951], ["La", 0.9246, 0.2732, 0.5131], ["O", 0.9395, 0.6151, 0.3911], ["O", 0.7917, 0.8055, 0.7757], ["La", 0.1507, 0.5913, 0.0108], ["Ti", 0.0895, 0.0162, 0.3764], ["O", 0.4327, 0.8015, 0.433], ["O", 0.2426, 0.5734, 0.2031], ["O", 0.1979, 0.2967, 0.1774], ["La", 0.8026, 0.5462, 0.9277], ["O", 0.5312, 0.4837, 0.0269], ["O", 0.6925, 0.7514, 0.9778], ["Ti", 0.9662, 0.7996, 0.8023], ["O", 0.926, 0.9534, 0.8884], ["O", 0.8638, 0.4414, 0.6496], ["O", 0.2179, 0.5673, 0.7921], ["O", 0.2736, 0.0589, 0.0856], ["O", 0.2776, 0.1927, 0.7456], ["O", 0.7411, 0.3468, 0.8785], ["O", 0.722, 0.3139, 0.478], ["Ti", 0.7925, 0.8798, 0.9616], ["O", 0.3176, 0.9262, 0.7151], ["La", 0.0553, 0.4599, 0.7297], ["La", 0.7534, 0.482, 0.3267], ["La", 0.3062, 0.29, 0.558], ["La", 0.577, 0.202, 0.379], ["La", 0.4433, 0.5737, 0.4893], ["La", 0.2656, 0.2349, 0.9469], ["O", 0.4073, 0.1885, 0.2337], ["O", 0.5914, 0.3743, 0.2622], ["O", 0.9532, 0.0702, 0.436], ["La", 0.1149, 0.0405, 0.7293], ["O", 0.6915, 0.1559, 0.7179], ["La", 0.4981, 0.0954, 0.7613], ["La", 0.2374, 0.7312, 0.6766], ["O", 0.0456, 0.8705, 0.3076], ["O", 0.424, 0.668, 0.6773], ["O", 0.6574, 0.5701, 0.7681], ["O", 0.789, 0.4611, 0.1123], ["O", 0.0864, 0.13, 0.9203], ["O", 0.7063, 0.009, 0.9536], ["La", 0.2947, 0.7541, 0.2712], ["La", 0.5549, 0.6725, 0.1058], ["O", 0.1987, 0.6579, 0.4747], ["O", 0.4214, 0.6965, 0.9271], ["O", 0.8616, 0.9062, 0.1151], ["O", 0.9965, 0.6652, 0.7007], ["O", 0.1276, 0.8401, 0.841], ["O", 0.9377, 0.3559, 0.3226], ["O", 0.1067, 0.37, 0.546], ["O", 0.1763, 0.7925, 0.092], ["La", 0.9829, 0.3446, 0.1201], ["O", 0.9988, 0.4485, 0.9247], ["O", 0.2339, 0.111, 0.3849], ["La", 0.8301, 0.0681, 0.2424], ["La", 0.3147, 0.8603, 0.9506], ["Ti", 0.2502, 0.1546, 0.2237], ["O", 0.9501, 0.1569, 0.6868], ["O", 0.0725, 0.09, 0.2234], ["O", 0.5807, 0.9292, 0.642], ["O", 0.2885, 0.4318, 0.985], ["O", 0.7241, 0.6919, 0.2438], ["La", 0.782, 0.9888, 0.6055], ["O", 0.4365, 0.8469, 0.1449], ["La", 0.7896, 0.6342, 0.6221], ["O", 0.4764, 0.1982, 0.9513], ["La", 0.3733, 0.9656, 0.5243], ["O", 0.6949, 0.0156, 0.4026], ["O", 0.9378, 0.7223, 0.9539], ["O", 0.8532, 0.198, 0.0796], ["O", 0.4868, 0.9452, 0.8969], ["La", 0.6361, 0.8044, 0.3895], ["La", 0.57, 0.7819, 0.7839], ["La", 0.8476, 0.1618, 0.87], ["La", 0.919, 0.7143, 0.1969], ["O", 0.4572, 0.4071, 0.6457], ["La", 0.6653, 0.3614, 0.6801], ["O", 0.3276, 0.4196, 0.401], ["O", 0.8028, 0.8078, 0.5056], ["O", 0.4618, 0.6167, 0.2797], ["O", 0.4571, 0.1505, 0.5442], ["La", 0.4233, 0.51, 0.8396], ["O", 0.162, 0.9341, 0.5063], ["La", 0.5073, 0.0381, 0.0862]]}, "structure_after_r2scan": {"lattice_angstrom": [[11.666, 0.348, -0.273], [0.348, 11.32, 0.008], [-0.273, 0.008, 11.299]], "sites_fractional": [["La", 0.0671, 0.9646, 0.0673], ["La", 0.6435, 0.3121, 0.0612], ["O", 0.012, 0.5331, 0.1344], ["O", 0.6501, 0.1379, 0.1897], ["La", 0.1116, 0.5069, 0.3584], ["O", 0.6442, 0.5878, 0.4889], ["La", 0.3807, 0.4279, 0.1978], ["O", 0.9588, 0.9202, 0.659], ["La", 0.9995, 0.7988, 0.4763], ["La", 0.9272, 0.2742, 0.5049], ["O", 0.9462, 0.6379, 0.3652], ["O", 0.7932, 0.8118, 0.7763], ["La", 0.1469, 0.6013, 0.0096], ["Ti", 0.1036, 0.0229, 0.3781], ["O", 0.4224, 0.7959, 0.4445], ["O", 0.231, 0.5817, 0.2079], ["O", 0.2055, 0.2938, 0.1748], ["La", 0.8177, 0.5269, 0.9185], ["O", 0.51, 0.4724, 0.028], ["O", 0.714, 0.7466, 0.9888], ["Ti", 0.9688, 0.8025, 0.7924], ["O", 0.9288, 0.9508, 0.8956], ["O", 0.8667, 0.44, 0.646], ["O", 0.2067, 0.5595, 0.7868], ["O", 0.2854, 0.047, 0.1013], ["O", 0.2363, 0.2769, 0.7519], ["O", 0.7295, 0.3433, 0.8777], ["O", 0.7242, 0.3049, 0.4744], ["Ti", 0.7941, 0.8856, 0.9512], ["O", 0.3165, 0.9874, 0.7404], ["La", 0.067, 0.412, 0.7352], ["La", 0.7351, 0.4762, 0.3285], ["La", 0.3106, 0.2956, 0.5609], ["La", 0.5748, 0.1975, 0.3846], ["La", 0.4457, 0.5759, 0.4943], ["La", 0.2631, 0.2328, 0.9508], ["O", 0.4109, 0.1843, 0.2455], ["O", 0.5864, 0.3701, 0.2617], ["O", 0.9574, 0.0654, 0.4272], ["La", 0.1092, 0.0414, 0.7215], ["O", 0.7069, 0.1549, 0.7133], ["La", 0.5297, 0.0895, 0.7846], ["La", 0.2186, 0.7156, 0.6655], ["O", 0.088, 0.8841, 0.2994], ["O", 0.4115, 0.6726, 0.6833], ["O", 0.6715, 0.5744, 0.7668], ["O", 0.7624, 0.4872, 0.1058], ["O", 0.1043, 0.1078, 0.9264], ["O", 0.7045, 0.0159, 0.9378], ["La", 0.298, 0.7587, 0.2691], ["La", 0.5599, 0.6601, 0.1007], ["O", 0.186, 0.6674, 0.4664], ["O", 0.4197, 0.696, 0.9301], ["O", 0.8656, 0.8978, 0.1146], ["O", 0.9963, 0.6857, 0.6742], ["O", 0.1291, 0.837, 0.8194], ["O", 0.9241, 0.3655, 0.319], ["O", 0.1059, 0.3721, 0.5294], ["O", 0.1976, 0.7983, 0.0762], ["La", 0.9952, 0.3255, 0.1323], ["O", 0.9806, 0.3818, 0.9187], ["O", 0.2486, 0.1013, 0.3916], ["La", 0.8263, 0.0617, 0.2399], ["La", 0.3141, 0.8735, 0.9302], ["Ti", 0.2591, 0.1494, 0.2297], ["O", 0.9787, 0.2043, 0.6995], ["O", 0.0824, 0.1083, 0.2273], ["O", 0.5738, 0.9189, 0.6549], ["O", 0.2767, 0.4317, 0.9905], ["O", 0.7067, 0.6847, 0.2538], ["La", 0.7639, 0.9794, 0.6056], ["O", 0.482, 0.8476, 0.1899], ["La", 0.7981, 0.6365, 0.6193], ["O", 0.471, 0.1963, 0.9572], ["La", 0.3735, 0.9662, 0.5462], ["O", 0.681, 0.0108, 0.3984], ["O", 0.959, 0.7026, 0.9299], ["O", 0.8591, 0.1903, 0.0829], ["O", 0.4958, 0.9321, 0.9135], ["La", 0.6131, 0.8072, 0.3798], ["La", 0.5717, 0.7644, 0.7932], ["La", 0.8675, 0.1768, 0.8694], ["La", 0.8798, 0.6874, 0.1695], ["O", 0.4642, 0.4094, 0.6507], ["La", 0.6694, 0.3674, 0.6722], ["O", 0.3321, 0.4255, 0.4088], ["O", 0.794, 0.8033, 0.4974], ["O", 0.4586, 0.6099, 0.2732], ["O", 0.4607, 0.1469, 0.5584], ["La", 0.4031, 0.501, 0.8431], ["O", 0.1617, 0.943, 0.5255], ["La", 0.5069, 0.0305, 0.1025]]}, "run_times": ["r²SCAN and HSE06 on the channel's crystal in our DFT code (8 atoms): 40 s on 16 vCPUs (AMD EPYC).", "melt, quench and vibrations of the glass with PET-MAD, 6 runs (92 atoms): 1,781 to 1,910 s each on 4 vCPUs (AMD EPYC).", "r²SCAN relaxation of the glass in our DFT code, 6 runs (92 atoms): 167 to 620 s each on 16 vCPUs (AMD EPYC).", "levels of the glass in our DFT code, once with HSE06 and twice with dielectric-dependent PBE0, 6 runs (92 atoms): 241 to 458 s each on 16 vCPUs (AMD EPYC, Intel Xeon).", "melt and quench of the insulator on the channel with PET-MAD, 10 runs (211 atoms): 438 to 1,113 s each on 16 vCPUs (AMD EPYC, Intel Xeon).", "r²SCAN relaxation of the stack in our DFT code, 10 runs (211 atoms): 295 to 968 s each on 16 vCPUs (Intel Xeon)."]}